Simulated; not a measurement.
{"material": "P6₃mc BeO(10-10) on Fdd2 PdF₄(010)", "family": "junctions of semiconductors and insulators", "design": {"substrate": "PdF4", "film": "BeO", "fit": 1}, "method": "One abrupt interface between two stoichiometric slabs in vacuum, at 0 K, with the film strained to the substrate. Indices are on the axes of each space group's standard setting. Each crystal was relaxed beforehand in r²SCAN+rVV10 in VASP. The learned potential PET-MAD ranked its faces and endings, and with D3 chose the arrangement, and but for magnetic metals and some other magnets set the film's thinning and inner displacements and each slab's far face, which DFT holds as they are. r²SCAN+rVV10 in our DFT code (PAW, 480 eV, dipole correction) relaxed up to 6 Å on each side of the interface, and the same atoms of each slab alone, for up to three pairs of endings. The values are those of the pair with the highest work of separation less the cost of its two cuts, which is the potential's less what the bare slabs gain in DFT. Band edges are those of the unstrained bulk crystals in HSE06, plus any spin–orbit shift from r²SCAN in VASP, lined up by the atoms' potentials in each slab's middle, and followed to the interface along any field there.", "check_against_measurements": {"summary": "The valence offsets were compared with published measurements on 103 pairs, whatever face was measured, and the conduction offsets on 40, many of them derived from measured gaps. They were 0.91 and 0.93 eV off (root mean square). Half of the valence offsets were within 0.38 eV, but 19 missed by over 1 eV, and the worst by 3.9 eV. Sorted afterwards, those with a face that is said to be made neutral by a partly filled plane, or with a warning of a field, did no better than predicting no change, and those with a gap of over 6 eV were about 1.2 eV off. The work and the dipole are unchecked. About a fifth of the library was added after this comparison: most of its magnets, ordered alloys and semimetals, every crystal of over 24 atoms, and those with Pr, Nd or a noble gas.", "properties": {"valence offset": {"bar": "missed, with a mean error in a change of 0.92 eV, against a bar of 0.35 and 1.76 for predicting no change", "least_change_taken_as_resolved": "0.95 eV"}, "conduction offset": {"bar": "missed, with a mean error in a change of 0.70 eV, against a bar of 0.35 and 1.42 for predicting no change", "least_change_taken_as_resolved": "0.95 eV"}}}, "warnings": ["Nothing tests how far the two crystals would react in time, or whether this interface could be grown. Other faces, endings or oxygen contents can give very different values."], "caution": "Some of these results are doubtful; see the notes after them.", "substrate": {"formula": "PdF4", "space_group": "Fdd2", "lattice_lengths_A": [9.1, 9.437, 5.586], "face": "(010)", "cells_in_the_ending": 1, "outer_planes_before_relaxing": "F, F at 0.7 Å, Pd at 1.5 Å, F₂ at 2.4 Å (the cut goes through a plane of F₂, and leaves it partly filled, with F)", "on_the_relaxed_bare_face": "each element's outermost atom lies at a depth of 0.0 Å for F and 1.3 Å for Pd", "hse06_gap_eV": 2.96, "r2scan_rvv10_gap_without_spin_orbit_coupling_eV": 1.27, "spin_orbit_coupling_included": true, "bare_ionisation_energy_eV": 12.17, "bare_electron_affinity_eV": 9.21}, "film": {"formula": "BeO", "space_group": "P6_3mc", "lattice_lengths_A": [2.689, 2.689, 4.366], "face": "(10-10)", "cells_in_the_ending": 1, "outer_planes_before_relaxing": "BeO, BeO at 0.8 Å, BeO at 2.3 Å", "on_the_relaxed_bare_face": "each element's outermost atom lies at a depth of 0.0 Å for O and 0.2 Å for Be", "note": "The lattice lengths are the unstrained crystal's, and the bare levels the strained film's.", "hse06_gap_eV": 9.59, "r2scan_rvv10_gap_without_spin_orbit_coupling_eV": 8.51, "spin_orbit_coupling_included": false, "bare_ionisation_energy_eV": 8.57, "bare_electron_affinity_eV": -1.03}, "fit": "2 cells of BeO(10-10) on 1 of PdF₄(010), with [1-213] along [101], in 25.4 Å² and 106 atoms; the film is strained by +4.2% and +3.9% in the plane and −1.6% along its normal", "values": {"valence_offset_eV": 0.42, "conduction_offset_eV": 7.06, "work_of_separation_J_per_m2": 1.35, "shortest_distance_across_A": 1.63, "interface_dipole_eV": -3.18, "alignment": "staggered (type II), with the lower conduction edge in PdF₄ and the higher valence edge in BeO"}, "standard_errors": {}, "definitions": {"valence_offset_eV": "The film's valence edge less the substrate's.", "conduction_offset_eV": "The film's conduction edge less the substrate's.", "work_of_separation_J_per_m2": "The energy to part the interface into two relaxed slabs, with the film still strained.", "shortest_distance_across_A": "The shortest distance between an atom of the substrate and one of the film.", "interface_dipole_eV": "How far joining raises the film's levels against the substrate's, from where a common vacuum level puts them."}, "search": ["the learned potential PET-MAD, with D3's dispersion, relaxed 32 placings, and has a work of separation of 1.60 J/m² for this one", "PdF₄ ends, before relaxing and in one cell of its face, in F, F at 0.7 Å, Pd at 1.5 Å, F₂ at 2.4 Å (the cut goes through a plane of F₂, and leaves it partly filled, with F)", "BeO ends, before relaxing and in one cell of its face, in BeO, BeO at 0.8 Å, BeO at 2.3 Å"], "other_endings": [], "bonding": "shortest distance across 1.63 Å (Be–F, the film's atom first); contacts within 1.17 times their covalent radii and 0.7 Å of both atoms' shortest: Be–F 7.9 per nm² at 1.63 Å", "structure": {"cell_A": [[5.339, 0.0, 0.0], [2.416, 4.761, 0.0], [0.0, 0.0, 53.76]], "symbols": "F F Pd F F F F Pd F F F F Pd F F F F Pd F F F F Pd F F F F Pd F F F F Pd F F F F Pd F F F F Pd F F F F Pd F F Be O Be O Be O Be O Be O Be O Be O Be O Be O Be O Be O Be O Be O Be O Be O Be O Be O Be O Be O Be O Be O Be O Be O Be O Be O Be O Be O Be O", "substrate_atoms": 50, "positions_from_the_learned_potential_A": [[4.85, 2.57, 7.01], [2.28, 2.54, 7.64], [3.86, 2.27, 8.54], [4.06, 4.0, 9.11], [5.56, 1.69, 9.43], [2.85, 1.7, 10.15], [6.78, 4.05, 10.06], [6.52, 2.44, 10.94], [4.94, 3.01, 11.7], [1.03, 0.63, 11.8], [2.23, 3.02, 12.47], [3.74, 0.6, 12.49], [5.3, 0.07, 13.32], [5.54, 1.71, 14.16], [4.05, 4.12, 14.17], [6.72, 4.12, 14.84], [2.87, 1.71, 14.85], [2.63, 0.07, 15.68], [1.06, 0.6, 16.51], [4.91, 3.01, 16.53], [3.71, 0.63, 17.19], [2.27, 2.98, 17.21], [3.83, 2.45, 18.04], [4.08, 4.09, 18.87], [5.51, 1.74, 18.89], [2.84, 1.74, 19.55], [6.74, 4.09, 19.57], [6.5, 2.45, 20.4], [4.94, 2.98, 21.23], [1.04, 0.63, 21.25], [2.24, 3.01, 21.91], [3.73, 0.6, 21.93], [5.3, 0.07, 22.76], [5.54, 1.71, 23.59], [4.05, 4.12, 23.61], [6.72, 4.12, 24.27], [2.87, 1.71, 24.29], [2.63, 0.07, 25.12], [1.06, 0.6, 25.96], [4.88, 3.0, 25.95], [3.67, 0.66, 26.69], [2.28, 3.06, 26.86], [3.88, 2.44, 27.54], [4.33, 4.2, 28.31], [5.71, 1.87, 28.18], [2.98, 1.84, 29.2], [6.09, 2.18, 30.83], [1.26, 0.82, 29.55], [7.47, 4.62, 29.89], [4.66, 4.58, 30.87], [2.98, 1.91, 46.57], [1.69, 1.12, 46.75], [4.34, 4.38, 46.18], [2.86, 3.47, 46.16], [3.82, 0.79, 44.53], [4.8, 4.67, 44.53], [1.18, 0.81, 43.82], [7.46, 4.66, 43.83], [3.1, 1.99, 42.28], [1.64, 1.09, 42.26], [4.31, 4.37, 41.52], [2.85, 3.47, 41.53], [3.83, 0.8, 39.99], [4.79, 4.66, 39.97], [1.17, 0.8, 39.23], [7.46, 4.66, 39.24], [3.1, 1.99, 37.7], [1.64, 1.09, 37.68], [4.31, 4.37, 36.93], [2.85, 3.47, 36.95], [3.83, 0.79, 35.39], [4.79, 4.66, 35.4], [5.04, 3.17, 34.63], [3.59, 2.28, 34.7], [3.11, 1.99, 33.06], [1.65, 1.09, 33.1], [4.25, 4.33, 32.43], [2.9, 3.5, 32.54], [6.86, 4.29, 46.57], [5.57, 3.5, 46.75], [5.81, 2.0, 46.18], [4.32, 1.09, 46.16], [2.36, 3.17, 44.53], [6.26, 2.29, 44.53], [5.06, 3.19, 43.82], [3.59, 2.28, 43.83], [6.98, 4.37, 42.28], [5.52, 3.47, 42.26], [5.77, 1.99, 41.52], [4.31, 1.09, 41.53], [2.37, 3.18, 39.99], [6.25, 2.28, 39.97], [5.04, 3.18, 39.23], [3.58, 2.28, 39.24], [6.98, 4.37, 37.7], [5.52, 3.47, 37.68], [5.77, 1.99, 36.93], [4.31, 1.09, 36.95], [2.37, 3.18, 35.39], [6.25, 2.28, 35.4], [1.16, 0.79, 34.64], [7.46, 4.66, 34.7], [6.98, 4.36, 33.04], [5.53, 3.47, 33.08], [5.71, 1.94, 32.41], [4.36, 1.12, 32.54]], "relaxed_positions_A": [[4.85, 2.57, 7.01], [2.28, 2.54, 7.64], [3.86, 2.27, 8.54], [4.06, 4.0, 9.11], [5.56, 1.69, 9.43], [2.85, 1.7, 10.15], [6.78, 4.05, 10.06], [6.52, 2.44, 10.94], [4.94, 3.01, 11.7], [1.03, 0.63, 11.8], [2.23, 3.02, 12.47], [3.74, 0.6, 12.49], [5.3, 0.07, 13.32], [5.54, 1.71, 14.16], [4.05, 4.12, 14.17], [6.72, 4.12, 14.84], [2.87, 1.71, 14.85], [2.63, 0.07, 15.68], [1.06, 0.6, 16.51], [4.91, 3.01, 16.53], [3.71, 0.63, 17.19], [2.27, 2.98, 17.21], [3.83, 2.45, 18.04], [4.08, 4.09, 18.87], [5.51, 1.74, 18.89], [2.84, 1.74, 19.55], [6.74, 4.09, 19.57], [6.5, 2.45, 20.4], [4.94, 2.98, 21.23], [1.04, 0.63, 21.25], [2.24, 3.01, 21.91], [3.73, 0.6, 21.93], [5.3, 0.07, 22.76], [5.54, 1.71, 23.59], [4.05, 4.12, 23.61], [6.72, 4.12, 24.27], [2.87, 1.71, 24.29], [2.63, 0.07, 25.12], [1.07, 0.61, 25.96], [4.89, 3.02, 25.95], [3.68, 0.63, 26.66], [2.3, 3.05, 26.85], [3.89, 2.44, 27.55], [4.32, 4.23, 28.33], [5.71, 1.89, 28.19], [2.97, 1.85, 29.22], [6.07, 2.22, 30.85], [1.26, 0.84, 29.57], [7.46, 4.64, 29.89], [4.66, 4.58, 30.88], [2.98, 1.93, 46.57], [1.69, 1.14, 46.75], [4.34, 4.4, 46.18], [2.86, 3.49, 46.15], [3.82, 0.81, 44.52], [4.8, 4.68, 44.53], [1.18, 0.82, 43.81], [7.46, 4.68, 43.83], [3.1, 2.01, 42.28], [1.64, 1.11, 42.26], [4.31, 4.38, 41.51], [2.85, 3.49, 41.53], [3.83, 0.82, 39.98], [4.79, 4.68, 39.97], [1.17, 0.81, 39.22], [7.46, 4.68, 39.24], [3.1, 2.01, 37.69], [1.64, 1.11, 37.68], [4.31, 4.38, 36.93], [2.85, 3.49, 36.95], [3.83, 0.81, 35.39], [4.79, 4.68, 35.38], [5.04, 3.19, 34.64], [3.59, 2.3, 34.7], [3.09, 1.99, 33.06], [1.64, 1.11, 33.09], [4.24, 4.35, 32.44], [2.89, 3.51, 32.54], [6.86, 4.31, 46.57], [5.57, 3.52, 46.75], [5.81, 2.02, 46.18], [4.32, 1.11, 46.15], [2.36, 3.19, 44.52], [6.26, 2.3, 44.53], [5.06, 3.2, 43.81], [3.59, 2.3, 43.83], [6.98, 4.39, 42.28], [5.52, 3.49, 42.26], [5.77, 2.0, 41.51], [4.31, 1.11, 41.53], [2.37, 3.2, 39.98], [6.25, 2.3, 39.97], [5.04, 3.19, 39.22], [3.58, 2.3, 39.24], [6.98, 4.39, 37.69], [5.52, 3.49, 37.68], [5.77, 2.0, 36.93], [4.31, 1.11, 36.95], [2.37, 3.19, 35.39], [6.25, 2.3, 35.38], [1.16, 0.81, 34.64], [7.46, 4.68, 34.7], [6.96, 4.37, 33.04], [5.52, 3.49, 33.07], [5.71, 1.96, 32.42], [4.35, 1.13, 32.54]], "largest_force_eV_per_A": 0.013}, "notes_on_the_results": {"warnings": ["Alone, the slab of PdF₄ has states deep in its gap, as a face that isn't fully reconstructed does. Its bare levels, the dipole and the work may therefore be far from a real surface's, and so may the line-up where the crystals hardly bond.", "In the slab of BeO, the elements' potentials have shifted from the bulk's by amounts that differ by 0.29 eV, and their mean places its edges.", "The joined cell has next to no gap in r²SCAN, so the offsets depend on how the states there are filled.", "The joined cell has rearranged, moving an atom of F in PdF₄ by 3.2 Å, and another search could end elsewhere.", "Alone, the slab of PdF₄ has rearranged, moving an atom of F by 1.8 Å, much as in the joined cell. Its bare levels are that slab's, and the work is measured against it.", "The calculated cell of PdF₄ differs in shape from its measured one by over 5%, so the fit and the strains may not be the real crystal's."]}, "run_times": ["structure search with the learned potential PET-MAD and D3 (106 atoms): 230 s on 16 vCPUs (Intel Xeon).", "r²SCAN+rVV10 potentials and edges of a bulk crystal in our DFT code, 2 runs (4 to 10 atoms): 3 to 9 s each on 16 vCPUs (AMD EPYC).", "HSE06 band edges of a bulk crystal in our DFT code, 2 runs (4 to 10 atoms): 4 to 19 s each on 16 vCPUs (AMD EPYC, Intel Xeon).", "r²SCAN+rVV10 relaxation of a slab in our DFT code, 3 runs (50 to 106 atoms): 80 to 340 s each on 16 vCPUs (Intel Xeon).", "r²SCAN+rVV10 single point of a slab in our DFT code, 3 runs (50 to 106 atoms): 28 to 301 s each on 16 vCPUs (Intel Xeon)."]}